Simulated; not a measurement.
{"formula": "Tm2V2O7", "space_group": "Fd-3m", "property": "refractive index and optical absorption", "method": {"name": "r²SCAN+U by independent particles, moved to HSE06's gap, without excitons, local fields, phonons or spin–orbit coupling", "program": "our DFT code", "known_error": "We have no test on magnets or with 4f electrons held in the core, and in our tests on 54 other crystals with direct gaps over 1.2 eV, it missed the refractive index measured below the gap by 3% on average."}, "notes": ["HSE06 can hold up moments and open a false gap in a compound that is really a metal, as many with one d electron or a mixed valence are.", "The onsets share the error of HSE06's gap. In our tests on seven magnetic oxides of Ti or V, HSE06's gap was 0.9 to 2.2 eV wider than the measured one.", "The remaining notes are on the crystal's structure and ground state.", "Tm is calculated as trivalent, with its 4f electrons held in the core, so their moment and levels are left out. Its PAW file is pslibrary's, regenerated with an added f projector that was set by agreement with VASP.", "Tm's empty 4f level may really lie below the conduction band, and narrow the gap.", "r²SCAN+U can choose the wrong magnetic order, or give one to a crystal that really has none.", "A U can give moments to a compound with one d electron that really has none, as it does the metal SrVO₃, and VO₂, whose ions really pair."], "caution": "Some of these results are doubtful; see the notes after them.", "values": {"refractive_index_at_long_wavelengths": 2.29, "electronic_permittivity": 5.22, "refractive_index_at_589_nm": 2.41, "abbe_number": null, "onset_of_direct_absorption_at_1_per_μm_eV": 2.73, "onset_above_band_gap_eV": 0.64, "onset_of_direct_absorption_at_10_per_μm_eV": 2.82, "direct_absorption_at_589_nm_per_μm": 0, "efficiency_of_an_ideal_solar_cell_0.5_μm_thick_by_direct_absorption_percent": 6.5}, "structure": {"origin_choice": 2, "cell": {"a": 9.903}, "sites": [["Tm", "16c", 0, 0, 0], ["V", "16d", 0.5, 0.5, 0.5], ["O", "8a", 0.125, 0.125, 0.125], ["O", "48f", 0.4176, 0.125, 0.125]], "relaxed_in": "r²SCAN+U (U = 1 eV on V)", "starting_structure": "a calculated one from the Materials Project"}, "ground_state": {"method": "r²SCAN+U", "program": "our DFT code", "energy_above_hull_meV_per_atom": 33, "magnetic_order_without_4f_moments": "ferromagnetic"}, "notes_on_the_results": {"notes": ["Every transition is moved up by 1.62 eV, which makes the least direct gap 2.46 eV, as in HSE06. The band gap in HSE06 is 2.09 eV, and without phonons nothing is absorbed between the two.", "The transition across r²SCAN+U's least direct gap, at Γ, is forbidden or nearly so: its Kane energy 2|p|²/m is under 0.01 eV. The first transition at that point whose mean Kane energy is 1 eV or more lies 0.90 eV higher.", "Up to 9 eV, the mean ε₂, smoothed, has 6 peaks, of which the lowest in energy and the most prominent are 2.0 at 3.0 eV, 4.4 at 4.9 eV, 5.7 at 5.5 eV and 5.5 at 8.1 eV.", "The index rises by 0.1674 from 656 to 486 nm, for an Abbe number of 8.5, which doesn't count, since the crystal absorbs at or near those wavelengths.", "Sunlight (AM1.5G) offers 12.7 mA/cm² above the band gap of 2.09 eV, of which a film 500 nm thick on a mirror, with no reflection at its front, absorbs 4.0 by direct transitions. With only the radiative loss of a perfect absorber with that gap, a film's efficiency would be 6.5%. With so indirect a gap a real film also absorbs with a phonon's help, as silicon does, and could be far more efficient. That is as uncertain as the absorption near the edge.", "The shift exceeds the gap that it corrects, so the strength of the absorption near the edge is uncertain. Where that absorption is strong, the index is uncertain too, even at long wavelengths. In a magnet one shift for all transitions is crude, and those within an ion's own shell, which colour many such crystals, are missing. The 4f electrons of Tm are held in the core, so every transition from or to them is missing, and the real crystal can absorb light below these onsets.", "The remaining notes are on the crystal's structure and ground state.", "Learned potentials relaxed some other structures of this formula and put them higher, and DFT didn't calculate them, so one may still be lower."]}, "run_times": {"this_property": ["Our DFT code, HSE06 single point with band energies (22 atoms, 3×3×3 k-mesh, bands at 4 k-points, spin-polarised): 3.1 min on 16 vCPUs (AMD EPYC).", "Our DFT code, r²SCAN+U single point with independent-particle optics, 2 runs (22 atoms, 6×6×6 k-mesh, spin-polarised): 51 s (1 k-point for the optics, 68 empty bands) and 11 min (97 empty bands) on 4 vCPUs (AMD EPYC).", "Together these used 98 vCPU-minutes."]}}